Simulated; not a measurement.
{"formula": "Ca3Rh4Sn4", "space_group": "I-43m", "property": "relaxed structure and formation energy", "method": {"name": "r²SCAN", "program": "dft", "known_error": "On alloys and other crystals with few anions or none in our tests, it missed measured formation enthalpies by 0.05 eV per atom and volumes by 1.5% on average. Its competing phases and elements may have used any of our builds. Put on one zero, their energies agreed within 0.13 meV per atom in nine of ten, but about one magnetic run in fifty ended in another state."}, "notes": ["A learned potential took the relaxation's first steps, and DFT finished it. No distortion of lower symmetry was looked for, except any that an order of spins or orbitals brings, so the crystal may be unstable against one.", "The values with spin–orbit coupling rest on a further run, with no atom moved. All the others leave it out.", "The hull is built from a list of measured and predicted phases of these elements, in the same method. Most of those were relaxed by a learned potential and then loosely by DFT, which in a few left the potential's cell as it was.", "In our tests the cohesive energies of 22 transition metals missed by 0.4 eV per atom on average, and a compound carries its elements' errors in proportion.", "The states at the Fermi level are averaged over about 0.1 eV.", "The formation energy is relative to fcc Ca, fcc Rh and grey Sn.", "Our list of phases has no other structure of this formula, so none was compared.", "r²SCAN puts grey tin, the reference for Sn, about 0.1 eV per atom too far below white tin, the metal (against the real difference in Mehl et al., arXiv:2010.07168). So a metal's formation energy can be about 0.1 eV too high for each Sn atom, as our fit to measured intermetallics also finds, with a wide scatter. That changes its energy above the hull only where elemental Sn is a competing phase."], "values": {"formation_energy_eV_per_atom": -0.689, "energy_above_hull_meV_per_atom": 19, "cohesive_energy_eV_per_atom": 4.42, "band_gap_eV": 0.0, "states_at_fermi_level_per_eV_per_atom": 0.41, "unenhanced_sommerfeld_coefficient_mJ_per_K2_per_mol_of_atoms": 0.96, "density_g_per_cm3": 6.57, "volume_Å3_per_atom": 23.13, "magnetic_order": "none", "formation_energy_with_spin_orbit_eV_per_atom": -0.687, "band_gap_with_spin_orbit_eV": 0.0, "states_at_fermi_level_with_spin_orbit_per_eV_per_atom": 0.42, "dimensions_of_bonding": 3, "is_polar": false, "nearest_neighbours_Å": {"Rh–Sn": 2.51, "Ca–Sn": 3.28}, "neighbours": {"Ca": "8 Sn (4 at 3.28 and 4 at 3.81 Å), 4 Rh at 3.30 Å and 4 Ca at 3.99 Å", "Rh": "4 Sn (1 at 2.51 and 3 at 2.64 Å), 3 Rh at 2.88 Å and 3 Ca at 3.30 Å", "Sn": "4 Rh (1 at 2.51 and 3 at 2.64 Å) and 6 Ca (3 at 3.28 and 3 at 3.81 Å)"}, "lowest_mixture_of_other_formulas": [{"formula": "CaRhSn", "space_group": "Pnma", "share_of_atoms": 0.545, "formation_energy_eV_per_atom": -0.751, "structure_is_from": "OQMD"}, {"formula": "CaRh2Sn2", "space_group": "P4/nmm", "share_of_atoms": 0.455, "formation_energy_eV_per_atom": -0.658, "structure_is_from": "Alexandria"}], "energy_above_that_mixture_meV_per_atom": 19}, "structure": {"cell": {"a": 7.984}, "sites": [["Ca", "6b", 0, 0.5, 0.5], ["Rh", "8c", 0.1277, 0.1277, 0.1277], ["Sn", "8c", 0.3095, 0.3095, 0.3095]], "relaxed_in": "r²SCAN", "before_relaxation": {"source": "a calculated one, made by putting other elements into a structure from the Materials Project or the Crystallography Open Database and relaxing it with the learned potential PET-OMat", "space_group": "I-43m", "cell": {"a": 8.043}, "sites": [["Ca", "6b", 0, 0.5, 0.5], ["Rh", "8c", 0.1277, 0.1277, 0.1277], ["Sn", "8c", 0.309, 0.309, 0.309]]}}, "notes_on_the_results": {"notes": ["The relaxed crystal is itself among the listed phases, one from Alexandria.", "No lower state came from starting with parallel spins."]}, "run_times": {"relaxation_and_ground_state": ["r²SCAN single point, 5 runs (11 atoms): from 5 s (5×5×5 k-mesh, light settings) to 13 s (7×7×7 k-mesh) on 4 vCPUs, summing to 51 s.", "r²SCAN relaxation (11 atoms, 6×6×6 k-mesh, 5 steps): 17 s on 4 vCPUs (AMD EPYC).", "r²SCAN single point with band energies (11 atoms, 6×6×6 k-mesh, bands at 50 k-points): 36 s on 4 vCPUs (Intel Xeon 6975P-C).", "r²SCAN single point with density of states (11 atoms, 5×5×5 k-mesh, 10×10×10 k-mesh for the density of states): 21 s on 4 vCPUs (Intel Xeon 6975P-C).", "r²SCAN+SOC single point with density of states (11 atoms, 5×5×5 k-mesh, 10×10×10 k-mesh for the density of states): 2.5 min on 4 vCPUs (Intel Xeon Platinum 8488C).", "Together these used 18 vCPU-minutes."]}}